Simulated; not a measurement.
{"defect": "Nb in place of Hf", "place": "1.0 Å into the monoclinic HfO₂ from interface 2, monoclinic HfO₂(001) over amorphous SiO₂", "stack": "monoclinic HfO₂(001) on amorphous SiO₂", "series": ["an impurity on one Hf site of monoclinic HfO₂ (at atom Hf4) in a stack of monoclinic HfO₂(001) on amorphous SiO₂, by its element"], "model": "The clean cell has 267 atoms and is 11.5 × 11.6 Å in the plane. It repeats 13 Å of monoclinic HfO₂ and 14 Å of amorphous SiO₂, with no vacuum. The periodic stack has 13 Å of monoclinic HfO₂(001), at its own lattice, and 14 Å of amorphous SiO₂, with two abrupt interfaces and no hydrogen. The glass was melted and quenched between the crystal's faces, with springs to keep the crystal whole, on the learned potential NEP89, and then annealed on the learned potential PET-MAD, while a restraint kept the layers from polarising along the normal. This one was chosen from 8 that r²SCAN relaxed, by their energies, gaps, built-in fields and odd coordinations. r²SCAN aged it by keeping whichever of 377 local disturbances lowered it, and relaxed its atoms and its period. It is one model of many possible local structures.", "method": "Plane-wave PAW DFT in our DFT code, with waves that fade out about a cutoff of 510 eV and end at 561, the one k-point (¼, ¼, ¼) and 0.01 eV of Gaussian smearing. The meta-GGA r²SCAN and the screened hybrid HSE06 each relaxed all the atoms, at a fixed lattice. The learned potential PET-MAD, which knows no charge, relaxed 44 starts near this site and proposed 10 forms. Rough neutral single points, and then the relaxed states' orbitals, suggested which charges could be stable with the Fermi level between about -0.6 and 6.9 eV on HSE06's scale below. No charge past ±4 was tried, nor past ±2 in a cell that differs from the clean one only by an O atom or an added H. r²SCAN relaxed the likeliest forms, and some that were built by rule, with the charge +4, +3, +2, +1, 0, −1, −2, −3 or −4. In each charge that it held, it also relaxed any new form among the lowest two that another learned potential found from those forms and 32 or more distortions. That search had two rounds, whose starts and forms are counted together, repeats included. The second had more and other distortions, and handed up to twice as many forms to r²SCAN. HSE06 relaxed the lowest of them and further starts, with the charge +1, 0, −1 or −2. Each charge's lowest state was then solved again, in every functional, with a free spin and a search for lower electronic states. A charge counts only if it stays at the defect. Its periodic images are removed by this study's own solution of Komsa and Pasquarello's model, with a Gaussian charge and a fitted dipole between layers of calculated permittivity, lined up at the far atoms. As a check, HSE06 relaxed each state again in a cell of twice the area, without that search. A layer's band edges are calculated apart, in the same functional on a k-mesh, and lined up by the potential at its inner atoms. They are the bulk material's, and lack a thin layer's confinement, though a monolayer's are those of the lone sheet. A crystal's have r²SCAN's shift from spin–orbit coupling, which nothing else has, and a glass's lie in the tails of its bands. No energy has vibrations or temperature.", "known_errors": "Against 10 measured levels of dangling bonds at Si and SiC under SiO₂, HSE06 was 0.58 eV off on average (28% of the gap). That failed our check, as it did no better between like cases than predicting no change. On Si its +1/0 levels were on average 0.31 eV too low (28%), and its 0/−1 levels 0.13 eV too high (12%). On SiC those of a C adatom over a second-layer C, which may not be the measured centre, were 2.01 eV too high (62%). Against 46 measured levels of main-group defects in bulk crystals, placed in the middle of such stacks' channels, HSE06 gave a value for 43, and was 0.13 eV off on average (7% of the gap). That missed our marks, but beat predicting no change between like cases. Against 24 measured levels of transition metals placed likewise, HSE06 was 0.18 eV off on average (13% of the gap). That passed our check. Against 9 measured levels in insulators, which are less surely assigned, HSE06 gave a value for 7, and was 0.54 eV off on average (8% of the insulator's calculated gap), mostly too low. That missed our marks, but beat predicting no change between like cases. Against 36 measured valence offsets at insulators, HSE06 was 0.73 eV off on average (36% of their size), mostly too low. That missed our marks, but beat predicting no change between like cases. HSE06's isotropic hyperfine couplings were a median of 22% from 9 measured ones. That missed our marks, but beat predicting no change between like cases. This stack's HSE06 barrier for holes from monoclinic HfO₂ into amorphous SiO₂, as a mean over its interfaces, is 0.44 eV (43%) under the median of 2 laboratories' measurements. A 4×4 k-mesh moved r²SCAN's formation energies of seven defects by up to 0.03 eV (about 1%) in a stack on Si that is 12 Å wide, and a Si vacancy's by 0.18 eV (about 5%) in one of 11 Å. The search for forms had one round unless the method says two, and it can miss a lower one, above all in a glass. After one round, a harder search put some charge over 0.1 eV lower in r²SCAN in 18 of 70 random defects, by 0.55 eV on average (19% of those formation energies) and up to 1.3. After two, a third round did so in 8 of 50 others, by 0.47 eV on average (23% of those formation energies) and up to 1.0. A state with fewer than two unpaired electrons had our DFT code's light search for lower electronic states, and its standard one lowered none of 180 such states. In 139 defects, VASP's r²SCAN levels on the same structures differed by 0.02 eV on average (0.8% of the first layer's HSE06 gap).", "conventions": "Edges, levels and orbitals count from each functional's own valence edge of monoclinic HfO₂, where that layer comes nearest to the defect. A formation energy has the Fermi level there, and exchanges atoms with bcc Nb and hcp Hf. A solid element has its r²SCAN structure, a dense k-mesh, and no spin unless it's Cr, Mn, Fe, Co or Ni. A hybrid's energy for a metal is a doubtful zero, as the program often warned there of an unstable state, and its search lowered Co and Ni by 0.1 to 0.3 eV an atom. Atoms keep their numbers in the clean stack. The near atoms' places count from the defect's centre, with z across the layers. Each is at its periodic image nearest that, so a bond may cross the cell's edge. An IAO charge is an atom's charge in our DFT code's intrinsic atomic orbitals. A distortion includes any shift of whole layers against each other, which so small a cell can exaggerate.", "the_site_in_the_clean_stack_in_HSE06": {"atoms": [{"atom": "Hf4", "bonds_angstrom": ["O 1.932", "O 1.947", "O 2.048", "O 2.155", "O 2.272", "O 2.478", "O 2.699"], "iao_charge": 1.6}]}, "band_edges_eV": {"HSE06": {"monoclinic HfO₂": {"valence": 0.0, "conduction": 5.68}, "amorphous SiO₂": {"valence": -0.61, "conduction": 6.86}}, "HISS": {"monoclinic HfO₂": {"valence": 0.0, "conduction": 6.51}, "amorphous SiO₂": {"valence": -0.67, "conduction": 7.87}}, "TASK": {"monoclinic HfO₂": {"valence": 0.0, "conduction": 5.51}, "amorphous SiO₂": {"valence": -0.54, "conduction": 7.96}}, "r²SCAN": {"monoclinic HfO₂": {"valence": 0.0, "conduction": 4.58}, "amorphous SiO₂": {"valence": -0.5, "conduction": 5.86}}, "G₀W₀ from HSE06, in the bulk crystal, on HSE06's scale, with no like correction to the defect's levels": {"known_error": "G₀W₀'s edges aren't shown to be better than the hybrids'. It has no vertex terms or vibrations, its gap of Si is 1.41 eV, or 26% over the 1.12 measured at room temperature, and a start from r²SCAN made seven crystals' gaps 6 to 15% narrower.", "monoclinic HfO₂": {"valence": -0.84, "conduction": 5.76}}}, "lowest held charges as the Fermi level rises through the gap of monoclinic HfO₂": {"HSE06": ["+1", "0", "−1"], "HISS": ["+1", "0", "−1"], "TASK": ["+1", "0", "−1"], "r²SCAN": ["+1", "0", "−1"]}, "charge_transition_levels": [{"charges": "+1/0", "eV": {"HSE06": 4.13, "HISS": 4.53, "TASK": 4.04, "r²SCAN": 3.48}, "against monoclinic HfO₂": {"in the gap": ["HSE06", "HISS", "TASK", "r²SCAN"]}, "in_HSE06": {"both_charges_can_be_the_lowest": true, "mass_weighted_distortion_angstrom_root_u": 4.1, "from the edges of monoclinic HfO₂, eV": {"over_valence": 4.13, "under_conduction": 1.55}, "from the edges of amorphous SiO₂, eV": {"over_valence": 4.74, "under_conduction": 2.73}, "at the fixed atoms of charge +1": {"vertical_level_eV": 5.41, "relaxation_energy_eV": 1.28}, "at the fixed atoms of charge 0": {"vertical_level_eV": 2.98, "relaxation_energy_eV": 1.15}, "eV in a cell of twice the area": 4.15}}, {"charges": "0/−1", "eV": {"HSE06": 5.13, "HISS": 5.73, "TASK": 4.68, "r²SCAN": 4.34}, "against monoclinic HfO₂": {"in the gap": ["HSE06", "HISS", "TASK", "r²SCAN"]}, "in_HSE06": {"both_charges_can_be_the_lowest": true, "mass_weighted_distortion_angstrom_root_u": 2.1, "from the edges of monoclinic HfO₂, eV": {"over_valence": 5.13, "under_conduction": 0.56}, "from the edges of amorphous SiO₂, eV": {"over_valence": 5.74, "under_conduction": 1.74}, "at the fixed atoms of charge 0": {"vertical_level_eV": 5.91, "relaxation_energy_eV": 0.79}, "at the fixed atoms of charge −1": {"vertical_level_eV": 4.16, "relaxation_energy_eV": 0.97}, "eV in a cell of twice the area": 5.1}}], "U = E(q+1) + E(q−1) − 2E(q), in eV, by q": {"0": {"HSE06": 0.99, "HISS": 1.2, "TASK": 0.64, "r²SCAN": 0.85}}, "charge_states": [{"charge": "+1", "formation_energy_eV": {"HSE06": -0.78, "HISS": -1.35, "r²SCAN": 0.03}, "in_HSE06": {"net_spin_moment_mu_B": 0, "atoms": [{"atom": "Nb268", "bonds_angstrom": {"O131": 1.793, "O203": 1.866, "O126": 1.922, "O209": 2.101, "O120": 2.158, "O137": 2.452}, "iao_charge": 1.87}], "new_bonds_angstrom": {"O120–Nb268": 2.16, "O126–Nb268": 1.92, "O131–Nb268": 1.79, "O137–Nb268": 2.45, "O203–Nb268": 1.87, "O209–Nb268": 2.1}, "largest_move_of_a_host_atom_angstrom": {"within 5 Å": 0.15, "beyond": 0.05}, "localised_orbitals": [{"eV": 4.92, "spin": "both", "filling": 0.0, "share_on_the_near_atoms": 0.93, "largest_shares": {"Nb268": 0.58, "O131": 0.1}}, {"eV": 4.94, "spin": "both", "filling": 0.0, "share_on_the_near_atoms": 0.93, "largest_shares": {"Nb268": 0.59}}, {"eV": 4.98, "spin": "both", "filling": 0.0, "share_on_the_near_atoms": 0.92, "largest_shares": {"Nb268": 0.53, "O131": 0.1}}], "included_correction_for_periodic_images_eV": 0.06, "near_atoms_angstrom": {"Nb268": [0.23, 0.07, -0.08], "O126": [0.28, -1.69, 0.7], "O203": [0.13, -0.53, -1.84], "O131": [1.99, 0.36, -0.23], "O209": [-0.45, 1.86, -0.94], "O120": [-0.06, 1.53, 1.49], "O137": [-2.13, -0.02, -0.76], "O101": [-1.73, -0.5, 1.86], "Si180": [-1.98, 1.45, -1.44], "Si188": [-0.12, -1.56, -3.04], "Hf10": [-3.23, -1.17, 0.59], "Hf9": [-0.94, 3.36, 0.53], "Hf14": [-0.77, -2.11, 2.74], "O99": [2.53, 0.84, 2.46], "Hf20": [-1.6, 1.18, 3.13], "O217": [-2.74, 2.56, -0.5], "Hf7": [3.51, 1.28, 0.7]}}, "change of HSE06's formation energy in a cell of twice the area, eV": -0.02}, {"charge": "0", "formation_energy_eV": {"HSE06": 3.36, "HISS": 3.18, "r²SCAN": 3.51}, "in_HSE06": {"net_spin_moment_mu_B": 1, "atoms": [{"atom": "Nb268", "bonds_angstrom": {"O203": 1.898, "O131": 1.946, "O126": 2.031, "O209": 2.172, "O120": 2.243, "O137": 2.355, "O101": 2.406}, "iao_charge": 1.64}], "new_bonds_angstrom": {"O101–Nb268": 2.41, "O120–Nb268": 2.24, "O126–Nb268": 2.03, "O131–Nb268": 1.95, "O137–Nb268": 2.36, "O203–Nb268": 1.9, "O209–Nb268": 2.17}, "largest_move_of_a_host_atom_angstrom": {"within 5 Å": 0.23, "beyond": 0.06}, "hirshfeld_spins": {"Nb268": 0.76}, "hyperfine_couplings_MHz": [{"atom": "Nb268", "isotope": "Nb-93", "isotropic": -361.1, "principal_values": [-559.9, -274.2, -249.2]}, {"atom": "O131", "isotope": "O-17", "isotropic": 4.1, "principal_values": [-8.6, 9.4, 11.5]}, {"atom": "O126", "isotope": "O-17", "isotropic": 1.0, "principal_values": [-7.8, 4.7, 6.2]}, {"atom": "O209", "isotope": "O-17", "isotropic": 0.6, "principal_values": [-7.0, 4.2, 4.5]}], "localised_orbitals": [{"eV": 3.5, "spin": "up", "filling": 1.0, "share_on_the_near_atoms": 0.95, "largest_shares": {"Nb268": 0.62, "O131": 0.1}}, {"eV": 5.61, "spin": "up", "filling": 0.0, "share_on_the_near_atoms": 0.88, "largest_shares": {"Nb268": 0.54}}, {"eV": 5.88, "spin": "down", "filling": 0.0, "share_on_the_near_atoms": 0.67, "largest_shares": {"Nb268": 0.35}}], "included_correction_for_periodic_images_eV": 0.0, "near_atoms_angstrom": {"Nb268": [0.0, 0.0, 0.0], "O203": [0.06, -0.54, -1.82], "O131": [1.92, 0.28, -0.12], "O126": [0.31, -1.85, 0.79], "O209": [-0.49, 1.9, -0.93], "O120": [-0.08, 1.61, 1.56], "O137": [-2.21, 0.0, -0.83], "O101": [-1.61, -0.46, 1.73], "Si180": [-1.99, 1.5, -1.44], "Si188": [-0.14, -1.56, -3.01], "Hf10": [-3.23, -1.16, 0.56], "Hf14": [-0.72, -2.14, 2.68], "Hf9": [-0.94, 3.35, 0.53], "Hf7": [3.41, 1.2, 0.63], "Hf20": [-1.58, 1.19, 3.11], "O99": [2.57, 0.85, 2.51], "O217": [-2.78, 2.58, -0.49]}}, "change of HSE06's formation energy in a cell of twice the area, eV": 0.0, "higher_forms_without_the_electronic_search": {"HSE06": [{"eV_higher": 0.06, "net_spin_moment_mu_B": 1, "new_bonds_angstrom": {"O120–Nb268": 2.28, "O126–Nb268": 2.09, "O131–Nb268": 1.82, "O137–Nb268": 2.71, "O203–Nb268": 1.93, "O209–Nb268": 2.07}}], "r²SCAN": [{"eV_higher": 0.08, "net_spin_moment_mu_B": 1, "new_bonds_angstrom": {"O120–Nb268": 2.28, "O126–Nb268": 2.09, "O131–Nb268": 1.83, "O203–Nb268": 1.94, "O209–Nb268": 2.08}}, {"eV_higher": 0.88, "net_spin_moment_mu_B": 1, "new_bonds_angstrom": {"Hf2–O131": 2.06, "O101–Nb268": 2.21, "O120–Nb268": 2.18, "O126–Nb268": 1.98, "O137–Nb268": 2.09, "O203–Nb268": 1.9, "O209–Nb268": 2.2}}]}}, {"charge": "−1", "formation_energy_eV": {"HSE06": 8.48, "HISS": 8.91, "r²SCAN": 7.84}, "in_HSE06": {"net_spin_moment_mu_B": 2, "atoms": [{"atom": "Nb268", "bonds_angstrom": {"O203": 1.983, "O131": 2.026, "O126": 2.134, "O209": 2.185, "O120": 2.32, "O137": 2.339, "O101": 2.409}, "iao_charge": 1.33}], "new_bonds_angstrom": {"O101–Nb268": 2.41, "O120–Nb268": 2.32, "O126–Nb268": 2.13, "O131–Nb268": 2.03, "O137–Nb268": 2.34, "O203–Nb268": 1.98, "O209–Nb268": 2.18}, "largest_move_of_a_host_atom_angstrom": {"within 5 Å": 0.22, "beyond": 0.04}, "hirshfeld_spins": {"Nb268": 1.46}, "hyperfine_couplings_MHz": [{"atom": "Nb268", "isotope": "Nb-93", "isotropic": -348.5, "principal_values": [-406.2, -343.2, -296.1]}, {"atom": "O203", "isotope": "O-17", "isotropic": -1.9, "principal_values": [-6.8, -0.3, 1.4]}, {"atom": "O131", "isotope": "O-17", "isotropic": 2.7, "principal_values": [0.6, 2.6, 5.0]}, {"atom": "O126", "isotope": "O-17", "isotropic": 1.7, "principal_values": [-1.4, 1.6, 4.8]}], "localised_orbitals": [{"eV": 0.62, "spin": "up", "filling": 1.0, "share_on_the_near_atoms": 0.84, "largest_shares": {"O203": 0.41, "O131": 0.24, "O137": 0.08}}, {"eV": 0.68, "spin": "down", "filling": 1.0, "share_on_the_near_atoms": 0.84, "largest_shares": {"O203": 0.44, "O131": 0.22, "O137": 0.08}}, {"eV": 4.46, "spin": "up", "filling": 1.0, "share_on_the_near_atoms": 0.95, "largest_shares": {"Nb268": 0.63}}, {"eV": 4.67, "spin": "up", "filling": 1.0, "share_on_the_near_atoms": 0.94, "largest_shares": {"Nb268": 0.62}}], "included_correction_for_periodic_images_eV": 0.08, "near_atoms_angstrom": {"Nb268": [-0.07, 0.02, 0.01], "O203": [0.06, -0.59, -1.87], "O131": [1.93, 0.3, -0.12], "O126": [0.24, -1.95, 0.78], "O209": [-0.49, 1.95, -0.93], "O120": [-0.09, 1.69, 1.63], "O137": [-2.24, 0.02, -0.85], "O101": [-1.66, -0.45, 1.76], "Si180": [-1.98, 1.51, -1.45], "Si188": [-0.15, -1.59, -3.04], "Hf14": [-0.69, -2.13, 2.63], "Hf10": [-3.22, -1.15, 0.55], "Hf9": [-0.96, 3.35, 0.54], "Hf7": [3.38, 1.19, 0.62], "Hf20": [-1.57, 1.2, 3.11], "O99": [2.57, 0.86, 2.53], "O217": [-2.8, 2.58, -0.5]}}, "change of HSE06's formation energy in a cell of twice the area, eV": -0.02, "higher_forms_without_the_electronic_search": {"HSE06": [{"eV_higher": 0.21, "net_spin_moment_mu_B": 2, "new_bonds_angstrom": {"Hf2–O131": 2.38, "O120–Nb268": 2.29, "O126–Nb268": 2.12, "O131–Nb268": 2.07, "O203–Nb268": 1.96, "O209–Nb268": 2.16}}], "r²SCAN": [{"eV_higher": 0.19, "net_spin_moment_mu_B": 2, "new_bonds_angstrom": {"Hf2–O131": 2.37, "O120–Nb268": 2.28, "O126–Nb268": 2.12, "O131–Nb268": 2.06, "O203–Nb268": 1.96, "O209–Nb268": 2.16}}, {"eV_higher": 0.3, "net_spin_moment_mu_B": 2, "new_bonds_angstrom": {"Hf2–O131": 2.33, "O126–Nb268": 2.03, "O131–Nb268": 2.02, "O143–Nb268": 2.28, "O203–Nb268": 1.95, "O209–Nb268": 2.59}}, {"eV_higher": 0.35, "net_spin_moment_mu_B": 0, "new_bonds_angstrom": {"Hf2–O131": 2.44, "O120–Nb268": 2.32, "O126–Nb268": 2.03, "O131–Nb268": 2.02, "O203–Nb268": 1.95, "O209–Nb268": 2.14}}, {"eV_higher": 0.57, "net_spin_moment_mu_B": 0, "new_bonds_angstrom": {"O101–Nb268": 2.33, "O120–Nb268": 2.29, "O126–Nb268": 2.1, "O131–Nb268": 2.02, "O137–Nb268": 2.28, "O203–Nb268": 1.93, "O209–Nb268": 2.21}}]}}], "to_add_to_HSE06's_formation_energies_eV": {"with Hf from monoclinic HfO₂ that is in equilibrium with the element O": -10.91}, "charges_tried_and_not_held": {"HSE06": {"−2": "an electron lay in the stack's own empty states, wholly or in part"}, "r²SCAN": {"+4": "a hole lay in the stack's own filled states, wholly or in part", "+3": "the charge or a change of bonds went elsewhere in the stack", "+2": "a hole lay in the stack's own filled states, wholly or in part", "−2": "an electron lay in the stack's own empty states, wholly or in part", "−3": "an electron lay in the stack's own empty states, wholly or in part", "−4": "an electron lay in the stack's own empty states, wholly or in part"}}, "agreement_of_the_functionals": {"formation_energies_of_one_sign": "2 of 3"}, "run_times": ["r²SCAN relaxation in our DFT code, 2 runs (267 atoms): 128 to 799 s each on 16 vCPUs (AMD EPYC, Intel Xeon Platinum 8259CL).", "search of the defect's forms with the learned potential PET-MAD, 2 runs (267 atoms): 168 to 230 s each on 16 vCPUs (AMD EPYC).", "r²SCAN single point with a search for lower states in our DFT code (267 atoms): 174 s on 32 vCPUs (AMD EPYC).", "r²SCAN rough single points on the proposed forms in our DFT code, 2 runs (267 atoms): 86 to 346 s each on 16 vCPUs (AMD EPYC 9755).", "r²SCAN relaxation in our DFT code, 26 runs (267 atoms): 15 to 85 s each on one H100.", "relaxations with a learned potential, and not DFT, 6 runs (267 atoms): 7 to 19 s each on one shared H100.", "r²SCAN single point with a search for lower states in our DFT code, 3 runs (267 atoms): 21 to 29 s each on one H100.", "HSE06 relaxation in our DFT code (267 atoms): 445 s on 32 vCPUs (AMD EPYC).", "HSE06 single point with a search for lower states in our DFT code (267 atoms): 61 s on one H200.", "HSE06 relaxation in our DFT code, 10 runs (267 to 534 atoms): 32 to 185 s each on one H100.", "HSE06 single point with a search for lower states in our DFT code, 7 runs (267 atoms): 65 to 299 s each on one H100.", "HISS single point with a search for lower states in our DFT code, 3 runs (267 atoms): 83 to 142 s each on one H100.", "HISS single point with a search for lower states in our DFT code (267 atoms): 89 s on one H200.", "TASK single point with a search for lower states in our DFT code, 3 runs (267 atoms): 21 to 26 s each on one H100.", "TASK single point with a search for lower states in our DFT code (267 atoms): 20 s on one H200."]}